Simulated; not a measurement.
{"formula": "Np2Pd2In", "space_group": "P4/mbm", "property": "Bader charges", "method": {"name": "r²SCAN, with Bader's analysis of the density", "program": "our DFT code", "known_error": "In our tests on over 100 crystals, our DFT code's and VASP's mean charges of an element differed by 0.01 e in the median, and by about 0.3 e at most, in perchlorates, where our DFT code's match a calculation with all the electrons."}, "notes": ["A Bader charge is not an oxidation state: in a salt it's usually smaller, and in an alloy it also counts how the atoms share the space.", "Our own script averages the atoms' charges, and gives any maximum of the density on a bond between two like atoms of a non-metal or metalloid to those atoms.", "Electrons between the atoms, as in an electride, count as an atom's unless the density has a maximum there.", "The values leave out spin–orbit coupling.", "The remaining notes are on the crystal's structure and ground state.", "A partly filled 5f shell has several states in r²SCAN, and a calculation can end in one that is up to 0.1 eV per atom above the lowest, with another gap and another ranking of the magnetic orders. In our tests, r²SCAN's volumes for metals with moments on uranium, plutonium or americium ran from 6% too small to 15% too large.", "The ground state's moments on neptunium are the spins alone, without the orbital moments that spin–orbit coupling brings. The real moments on neptunium, and their order, may be quite different, and in many such metals they vanish.", "DFT can miss strong correlation in the 5f bands of neptunium, so the real states at the Fermi level may be quite different.", "r²SCAN can give a metal moments that are too large, or that the real one lacks, and can choose the wrong order."], "caution": "The crystal's structure or ground state is in some doubt; see the notes after the results.", "structure": {"cell": {"a": 7.738, "c": 3.858}, "sites": [["Np", "4g", 0.1762, 0.6762, 0], ["Pd", "4h", 0.3723, 0.8723, 0.5], ["In", "2b", 0, 0, 0.5]], "relaxed_in": "r²SCAN", "starting_structure": "a calculated one from the Materials Project"}, "values": {"mean_charges_e": {"Np": 1.35, "Pd": -1.16, "In": -0.38}, "mean_basin_volumes_Å3": {"Np": 22.2, "Pd": 22.5, "In": 26.1}}, "ground_state": {"method": "r²SCAN", "program": "our DFT code", "energy_above_hull_meV_per_atom": 0, "magnetic_order": "antiferromagnetic"}, "notes_on_the_results": {"notes": ["The remaining notes are on the crystal's structure and ground state.", "In its magnetic order, a distortion strains the crystal by up to 0.3%, which is averaged out in the structure that is given."]}, "run_times": {"this_property": ["Our DFT code, r²SCAN single point with Bader charges (20 atoms, 200 k-points, spin-polarised): 3.3 min on 16 vCPUs (AMD EPYC)."]}}